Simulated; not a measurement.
{"formula": "Y8Cu7MgO20", "space_group": "P1", "property": "band gap and magnetic moments under pressure", "method": {"name": "r²SCAN, from cells of slightly less and more volume with the shape and atoms relaxed, at 0 K", "program": "dft", "known_error": "In our tests of r²SCAN on nine mostly stiff crystals without moments, the gap's dE/d ln V was on average 1.0 eV from the measured one and its dE/dP 7 meV per GPa, though a soft crystal's error per GPa can be many times that, and those tests say nothing of a magnet's slopes."}, "notes": ["The remaining notes are on the crystal's structure and ground state.", "r²SCAN can choose the wrong magnetic order, or give one to a crystal that really has none."], "caution": "Some of these results are doubtful; see the notes after them.", "structure": {"cell": {"a": 3.496, "b": 10.795, "c": 12.493, "alpha": 90.37, "beta": 90.09, "gamma": 90.28}, "sites": [["Y", "1a", 0, 0, 0], ["Y", "1a", 0.0035, 0.1671, 0.6753], ["Y", "1a", 0.0369, 0.6681, 0.6698], ["Y", "1a", 0.0386, 0.5013, 0.0074], ["Y", "1a", 0.496, 0.4152, 0.5036], ["Y", "1a", 0.4893, 0.2475, 0.177], ["Y", "1a", 0.553, 0.7502, 0.1746], ["Y", "1a", 0.549, 0.9155, 0.5034], ["Cu", "1a", 0.1123, 0.9687, 0.2866], ["Cu", "1a", 0.1154, 0.6963, 0.3888], ["Cu", "1a", 0.4395, 0.2222, 0.8903], ["Cu", "1a", 0.4407, 0.9464, 0.7842], ["Cu", "1a", 0.6121, 0.4516, 0.7882], ["Cu", "1a", 0.9277, 0.1952, 0.3915], ["Cu", "1a", 0.9318, 0.4689, 0.2879], ["Mg", "1a", 0.5241, 0.7104, 0.885], ["O", "1a", -0.0017, 0.5312, 0.4382], ["O", "1a", -0.0023, 0.3804, 0.15], ["O", "1a", -0.0013, 0.6061, 0.8456], ["O", "1a", 0.049, 0.8829, 0.1466], ["O", "1a", 0.0437, 0.7837, 0.5247], ["O", "1a", 0.0502, 0.0306, 0.4363], ["O", "1a", 0.0533, 0.6335, 0.2407], ["O", "1a", 0.1312, 0.0842, 0.8379], ["O", "1a", 0.4273, 0.8338, 0.3379], ["O", "1a", 0.5057, 0.2839, 0.7416], ["O", "1a", 0.5047, 0.1358, 0.0277], ["O", "1a", 0.5033, 0.8857, 0.9328], ["O", "1a", 0.5084, 0.0361, 0.6478], ["O", "1a", 0.5357, 0.6299, 0.0316], ["O", "1a", 0.537, 0.7817, 0.7306], ["O", "1a", 0.5422, 0.5311, 0.6522], ["O", "1a", 0.5507, 0.3911, 0.9325], ["O", "1a", 0.6198, 0.3326, 0.3402], ["O", "1a", 0.9853, 0.1333, 0.2419], ["O", "1a", 0.9986, 0.2833, 0.5294]], "relaxed_in": "r²SCAN", "starting_structure": "a calculated one from the Materials Project"}, "values": {"gap_slope_with_pressure_meV_per_GPa": null, "gap_slope_with_log_volume_eV": null, "least_direct_gap_slope_with_log_volume_eV": null, "log_moment_slope_with_log_volume": null, "hydrostatic_bulk_modulus_GPa": null}, "ground_state": {"method": "r²SCAN", "program": "dft", "energy_above_hull_meV_per_atom": 41, "band_gap_eV": 1.1, "magnetic_order": "ferrimagnetic", "kind_of_order_is_decided_in_this_method": false}, "notes_on_the_results": {"notes": ["Under pressure the structure rearranges, with atoms moving by up to 0.26 Å, so the numbers that follow may be far off, and don't count as results. With 2% less and more volume (steps of 0.02 in ln V), and the shape and atoms relaxed, in the same magnetic order, the pressure changes by +2.68 and −2.21 GPa, which is a bulk modulus of 122 GPa. Each 1% of volume changes a by 0.43%, b by 0.35% and c by 0.22%, and the angles too. The r²SCAN gap changes by +50 meV when squeezed and by −235 meV when stretched. Those make no single slope. The squeezed side alone gives a dE/d ln V of −2.51 eV and the stretched side −11.74, and neither counts as a result. The least direct gap changes by +56 meV when squeezed and by −237 meV when stretched. Those make no single slope. The squeezed side alone gives a dE/d ln V of −2.79 eV and the stretched side −11.86, and neither counts as a result. The integral of the spin density's size, which is 0.21 μB per atom, changes by −0.14% when squeezed and by +0.13% when stretched, so d ln m/d ln V is 0.07. The net moment doesn't change.", "Its elastic constants didn't settle whether the structure is mechanically stable, and these results are for it with its symmetry kept.", "The remaining notes are on the crystal's structure and ground state.", "The magnetic order is undecided, since the lowest states are too close to rank with confidence.", "Without a U, the gap in r²SCAN of a compound with moments on an open d shell can be several times too narrow."]}, "run_times": {"this_property": ["r²SCAN relaxation in a fixed cell, 11 runs (36 atoms, 96 k-points, spin-polarised): from 5.5 min (3 steps) to 17 min (8 steps) on 16 vCPUs (Intel Xeon), summing to 98 min.", "r²SCAN single point with band energies, 3 runs (36 atoms, 96 k-points, spin-polarised): from 3.6 min (bands at 30 k-points) to 4.4 min (bands at 48 k-points) on 16 vCPUs (Intel Xeon), summing to 12 min.", "Together these used 29 vCPU-hours."]}}